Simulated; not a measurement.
{"formula": "Sr2AgN", "space_group": "R3m", "property": "effective masses", "method": {"name": "r²SCAN+rVV10 without spin–orbit coupling or phonons, as the bare bands' conductivity masses, averaged over each edge's carriers at 300 K", "program": "The DFT code and BoltzTraP2 26.3.1", "known_error": "In our tests against HSE06 with spin–orbit coupling, r²SCAN's mean masses were 8% off for the electrons of 12 semiconductors and 13% off for the holes of nine, which were mostly too light."}, "notes": ["A carrier's mass is the harmonic mean over directions.", "The distance to the next band is the least at one k-point, among the states within 0.1 eV of the edge.", "Coordinates of k are in the reciprocal axes of the conventional cell."], "caution": "The crystal's structure or ground state is in some doubt; see the notes after the results.", "values": {"electron_mass_mₑ": 0.22, "electron_masses_by_direction_mₑ": {"in the ab plane": 0.29, "along c": 0.16}, "electron_density_of_states_mass_mₑ": 0.23, "effective_density_of_conduction_states_at_300_K_per_cm3": 2.7e+18, "conduction_bottom_at": "zone-boundary point k = (0, 0, 1.5)", "distance_to_the_next_conduction_band_eV": 3.98, "hole_mass_mₑ": 0.71, "hole_masses_by_direction_mₑ": {"in the ab plane": 0.49, "along c": 7.2}, "hole_density_of_states_mass_mₑ": 3.1, "effective_density_of_valence_states_at_300_K_per_cm3": 1.4e+20, "valence_top_at": "near k = (0.31, 0.36, 0.49)", "distance_to_the_next_valence_band_eV": 0.59}, "structure": {"cell": {"a": 3.831, "c": 22.981}, "sites": [["Sr", "3a", 0, 0, 0], ["Sr", "3a", 0, 0, 0.215], ["Ag", "3a", 0, 0, 0.441], ["N", "3a", 0, 0, 0.6069]], "relaxed_in": "r²SCAN+rVV10", "starting_structure": "a calculated one from the Alexandria database"}, "ground_state": {"method": "r²SCAN+rVV10", "program": "dft", "energy_above_hull_meV_per_atom": 64, "magnetic_order": "none"}, "notes_on_the_results": {"notes": ["The remaining notes are on the crystal's structure and ground state.", "Another structure of this formula, one built by analogy in space group Cmcm, lies 50 meV per atom below the crystal.", "In r²SCAN+rVV10, a gap as narrow as this crystal's is often half the real one, or less."]}, "run_times": {"this_property": ["r²SCAN+rVV10 single point with band energies, 7 runs (4 atoms, 256 k-points): from 10 s (bands at 1 k-point) to 23 s (bands at 320 k-points) on 4 vCPUs (Intel Xeon), summing to 2.0 min.", "BoltzTraP2, band interpolation and Boltzmann transport (4 atoms, 2 bands, 725 irreducible k-points): 40 s on 4 vCPUs (AMD EPYC).", "Together these used 11 vCPU-minutes."]}}